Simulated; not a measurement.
{"formula": "Ni2Se3O8", "space_group": "C2/c", "property": "relaxed structure and formation energy", "method": {"name": "r²SCAN+U (U = 2.4 eV on Ni)", "program": "dft", "known_error": "On oxides and halides with a U in our tests, it missed measured formation enthalpies by 0.03 eV per atom and volumes by 1% on average. Its competing phases and elements may have used any of our builds. Put on one zero, their energies agreed within 0.13 meV per atom in nine of ten, but about one magnetic run in fifty ended in another state."}, "notes": ["A learned potential took the relaxation's first steps, and DFT finished it. No distortion of lower symmetry was looked for, except any that an order of spins or orbitals brings, so the crystal may be unstable against one.", "The hull is built from a list of measured and predicted phases of these elements, in the same method. Most of those were relaxed by a learned potential and then loosely by DFT, which in a few left the potential's cell as it was.", "The energies of the metals with a U, and of O₂, F₂ and Cl₂, each have a shift that is fitted to measured formation enthalpies.", "A label such as Se1 counts that element's sites, in the structure's order.", "The formation energy is relative to Ni's fitted energy, trigonal Se and O₂'s fitted energy.", "Our list of phases has no other structure of this formula, so none was compared.", "Its gap is called direct or indirect in the zone of the magnetic cell, which is twice as large as the crystal's primitive cell and folds its bands.", "In our tests on oxides of divalent Mn or Ni, the gap in r²SCAN with a U was mostly too narrow, by up to 1.8 eV.", "r²SCAN+U can choose the wrong magnetic order, or give one to a crystal that really has none."], "structure": {"cell": {"a": 12.41, "b": 5.223, "c": 11.421, "beta": 100.78}, "sites": [["Ni", "8f", 0.2379, 0.156, 0.3588], ["Se", "4e", 0, 0.8681, 0.25], ["Se", "8f", 0.1463, 0.1379, 0.068], ["O", "8f", 0.0781, 0.066, 0.3454], ["O", "8f", 0.1115, 0.1485, 0.6326], ["O", "8f", 0.2034, 0.3111, 0.1915], ["O", "8f", 0.2374, 0.4941, 0.4649]], "relaxed_in": "r²SCAN+U (U = 2.4 eV on Ni)", "before_relaxation": {"source": "a guess, made by putting other elements into another crystal's structure, and relaxing or resizing it with learned potentials", "space_group": "C2/c", "cell": {"a": 12.404, "b": 5.227, "c": 11.468, "beta": 100.11}, "sites": [["Ni", "8f", 0.2368, 0.1537, 0.3586], ["Se", "4e", 0, 0.8653, 0.25], ["Se", "8f", 0.1474, 0.1353, 0.0683], ["O", "8f", 0.0767, 0.066, 0.3451], ["O", "8f", 0.1133, 0.1548, 0.6316], ["O", "8f", 0.2075, 0.3028, 0.192], ["O", "8f", 0.2369, 0.4902, 0.468]]}}, "values": {"formation_energy_eV_per_atom": -1.013, "energy_above_hull_meV_per_atom": 20, "band_gap_eV": 3.59, "gap_is_direct": true, "least_direct_gap_eV": 3.59, "density_g_per_cm3": 4.41, "volume_Å3_per_atom": 13.98, "magnetic_order": "antiferromagnetic", "kind_of_order_is_decided_in_this_method": true, "net_moment_μB_per_formula_unit": 0.0, "dimensions_of_bonding": 3, "is_polar": false, "nearest_neighbours_Å": {"Se–O": 1.67, "Ni–O": 2.02}, "neighbours": {"Ni": "6 O at 2.02 to 2.14 Å [NiO₆ octahedron, angles 71 to 100°]", "Se1": "4 O (2 at 1.67 and 2 at 2.10 Å, the nearest two 104° apart)", "Se2": "3 O (1 at 1.71, 1 at 1.73 and 1 at 1.76 Å) [SeO₃ trigonal pyramid]", "O1": "1 Se at 1.67 Å and 1 Ni at 2.02 Å (Se–O–Ni 129°)", "O2": "2 Se at 1.76 and 2.10 Å and 1 Ni at 2.12 Å", "O3 and O4": "1 Se at 1.71 to 1.73 Å and 2 Ni at 2.05 to 2.14 Å"}, "shortest_distances_of_other_pairs_Å": {"Ni–Ni": 3.33}, "lowest_mixture_of_other_formulas": [{"formula": "NiSe2O5", "space_group": "Pbcn", "share_of_atoms": 0.615, "formation_energy_eV_per_atom": -0.997, "structure_is_from": "Alexandria"}, {"formula": "NiSeO3", "space_group": "C2/c", "share_of_atoms": 0.385, "formation_energy_eV_per_atom": -1.089, "structure_is_from": "the Materials Project"}], "energy_above_that_mixture_meV_per_atom": 20}, "notes_on_the_results": {"notes": ["Through its 6 O, Ni shares edges with 1 Ni and 1 Se, and corners with 2 Ni (Ni–O–Ni 126°) and 5 Se. Through its 4 O, Se1 shares corners with 4 Ni and 2 Se (Se–O–Se 118°). Through its 3 O, Se2 shares an edge with 1 Ni, and corners with 3 Ni and 1 Se (Se–O–Se 118°).", "The relaxed crystal is itself among the listed phases, one built by analogy with a form of Ni₂Te₃O₈.", "Occupations of the d shells' natural orbitals, out of 1 for each spin, with U = 2.4 eV on Ni: Ni, majority 1.00 × 3, 0.99 × 2 and minority 1.00 × 3, 0.13, 0.12."]}, "run_times": {"relaxation_and_ground_state": ["The learned potential PET-OMat, first guess at the structure, which DFT may not use (26 atoms): 12 s on 4 vCPUs (AMD EPYC).", "r²SCAN+U single point, 11 runs (spin-polarised): from 10 s (26 atoms, 24 k-points, light settings) to 41 s (52 atoms, 60 k-points) on 16 vCPUs, summing to 3.9 min.", "r²SCAN+U single point, 5 runs (26 atoms, 24 k-points, light settings): from 13 s to 33 s (spin-polarised) on 4 vCPUs, summing to 2.0 min.", "r²SCAN+U relaxation (26 atoms, 30 k-points, spin-polarised, 8 steps): 30 s on 16 vCPUs (AMD EPYC).", "r²SCAN+U single point with band energies, 3 runs (52 atoms, 60 k-points, spin-polarised): from 36 s (bands at 11 k-points) to 1.8 min (bands at 63 k-points) on 16 vCPUs (AMD EPYC), summing to 3.1 min.", "Together these used 2.1 vCPU-hours."]}}